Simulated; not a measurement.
{"formula": "Sc5Mg2Rh2Pt", "space_group": "P4/mbm", "property": "Bader charges", "method": {"name": "r²SCAN, with Bader's analysis of the density", "program": "our DFT code", "known_error": "In our tests on over 100 crystals, our DFT code's and VASP's mean charges of an element differed by 0.01 e in the median, and by about 0.3 e at most, in perchlorates, where our DFT code's match a calculation with all the electrons."}, "notes": ["A Bader charge is not an oxidation state: in a salt it's usually smaller, and in an alloy it also counts how the atoms share the space.", "Our own script averages the atoms' charges, and gives any maximum of the density on a bond between two like atoms of a non-metal or metalloid to those atoms.", "Electrons between the atoms, as in an electride, count as an atom's unless the density has a maximum there.", "The values leave out spin–orbit coupling."], "structure": {"cell": {"a": 11.044, "c": 3.342}, "sites": [["Sc", "2c", 0, 0.5, 0.5], ["Sc", "8j", 0.0665, 0.1965, 0.5], ["Mg", "4g", 0.1765, 0.6765, 0], ["Rh", "4g", 0.367, 0.867, 0], ["Pt", "2a", 0, 0, 0]], "relaxed_in": "r²SCAN", "starting_structure": "a calculated one from the Alexandria database"}, "values": {"mean_charges_e": {"Sc": 1.4, "Mg": 0.64, "Rh": -2.88, "Pt": -2.53}, "mean_basin_volumes_Å3": {"Sc": 13.0, "Mg": 16.2, "Rh": 35.9, "Pt": 34.6}}, "ground_state": {"method": "r²SCAN", "program": "our DFT code", "energy_above_hull_meV_per_atom": 69, "magnetic_order": "none"}, "run_times": {"this_property": ["Our DFT code, r²SCAN single point with Bader charges (20 atoms, 256 k-points): 19 s on 16 vCPUs (Intel Xeon)."]}}